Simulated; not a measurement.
{"formula": "YNi3Cu9", "space_group": "C2/m", "property": "Bader charges", "method": {"name": "r²SCAN, with Bader's analysis of the density", "program": "our DFT code", "known_error": "In our tests on over 100 crystals, our DFT code's and VASP's mean charges of an element differed by 0.01 e in the median, and by about 0.3 e at most, in perchlorates, where our DFT code's match a calculation with all the electrons."}, "notes": ["Sites are numbered by element in the order of the structure's list, and are given only where an element's atoms differ by 0.05 e or more.", "A Bader charge is not an oxidation state: in a salt it's usually smaller, and in an alloy it also counts how the atoms share the space.", "Our own script averages the atoms' charges, and gives any maximum of the density on a bond between two like atoms of a non-metal or metalloid to those atoms.", "Electrons between the atoms, as in an electride, count as an atom's unless the density has a maximum there."], "values": {"mean_charges_e": {"Y": 1.79, "Ni": -0.27, "Cu": -0.11}, "charges_of_unlike_sites_e": {"Cu1": -0.16, "Cu2": -0.18, "Cu3": -0.03}, "mean_basin_volumes_Å3": {"Y": 14.2, "Ni": 12.1, "Cu": 12.5}}, "structure": {"cell": {"a": 4.768, "b": 11.694, "c": 6.288, "beta": 111.27}, "sites": [["Y", "2a", 0, 0, 0], ["Ni", "2c", 0, 0, 0.5], ["Ni", "4e", 0.25, 0.25, 0], ["Cu", "2d", 0, 0.5, 0.5], ["Cu", "8j", 0.1112, 0.3879, 0.2229], ["Cu", "8j", 0.1648, 0.1776, 0.3511]], "relaxed_in": "r²SCAN", "starting_structure": "a calculated one from the Alexandria database"}, "ground_state": {"method": "r²SCAN", "program": "our DFT code", "energy_above_hull_meV_per_atom": 30, "magnetic_order": "none"}, "run_times": {"this_property": ["Our DFT code, r²SCAN single point with Bader charges (13 atoms, 640 k-points): 35 s on 16 vCPUs (AMD EPYC)."]}}